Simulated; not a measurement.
{"formula": "Na2NiFeF7", "space_group": "Imma", "property": "dielectric response", "method": {"name": "r²SCAN+U (U = 2.4 eV on Ni and 2.5 eV on Fe) finite displacements for the vibrations and the Born charges, by forces and Berry phases, and HSE06 perturbation theory for the electronic permittivity, at 0 K, in its magnetic order", "program": "dft", "known_error": "In our tests of this method on magnetic insulators in which HSE06 gave a value, most of them with a U, the electronic permittivity was typically 5% from the measured one (12 crystals, whose mean errors reached 10%), and the static one typically 7% (15, many measured at room temperature, whose mean errors reached 21%)."}, "notes": ["Perturbation theory here doesn't take r²SCAN with spin, so the electronic permittivity is HSE06's, on the same structure.", "The indices and the reflectance, at normal incidence, hold well below the gap and above the vibrations, and the polarisability is by Clausius and Mossotti's relation. A single permittivity is a mean over directions, and the single index and the reflectance follow from the mean electronic permittivity. The principal indices are listed lowest first, and the birefringence is their spread.", "Tensors have x along a and y in the plane of a and b, and a Born tensor is that of the atom at its site's listed position, with a row for each direction of the field. An element's sites are numbered in the structure's order.", "The listed frequencies are harmonic, at Γ and transverse, with each degenerate set given once, and a negative one is imaginary. Stability away from Γ wasn't calculated.", "The remaining notes are on the crystal's structure and ground state.", "In our tests on five chlorides and bromides, the gap in r²SCAN with a U was up to 1.5 eV too narrow. We have tested no fluoride, whose gap may be several eV too narrow.", "r²SCAN+U can choose the wrong magnetic order, or give one to a crystal that really has none."], "caution": "Some of these results are doubtful; see the notes after them.", "structure": {"cell": {"a": 7.198, "b": 10.289, "c": 7.44}, "sites": [["Na", "4a", 0, 0, 0], ["Na", "4c", 0.25, 0.25, 0.25], ["Ni", "4d", 0.25, 0.25, 0.75], ["Fe", "4b", 0, 0, 0.5], ["F", "4e", 0, 0.25, 0.8537], ["F", "8h", 0, 0.0918, 0.2688], ["F", "16j", 0.1998, 0.1161, 0.5638]], "relaxed_in": "r²SCAN+U (U = 2.4 eV on Ni and 2.5 eV on Fe)", "starting_structure": "a calculated one from the Materials Project"}, "values": {"static_permittivity": null, "electronic_permittivity": 2.18, "ionic_permittivity": null, "refractive_index": 1.48, "principal_refractive_indices": [1.459, 1.482, 1.486], "birefringence": 0.028, "reflectance_below_the_gap": 0.037, "electronic_polarisability_Å3_per_formula_unit": 9.27, "static_permittivity_tensor": null, "electronic_permittivity_tensor": [[2.2, 0, 0], [0, 2.21, 0], [0, 0, 2.13]], "born_charges_e": [{"site": "Na1", "mean": 1.12, "tensor": [[1.2, 0, 0], [0, 0.98, -0.1], [0, -0.01, 1.16]]}, {"site": "Na2", "mean": 1.13, "tensor": [[1.06, 0, -0.13], [0, 1.2, 0], [-0.2, 0, 1.12]]}, {"site": "Ni", "mean": 2.12, "tensor": [[2.16, 0, 0.18], [0, 2.16, 0], [0.03, 0, 2.04]]}, {"site": "Fe", "mean": 3.24, "tensor": [[3.34, 0, 0], [0, 3.4, 0.06], [0, 0.24, 3.0]]}, {"site": "F1", "mean": -1.08, "tensor": [[-1.64, 0, 0], [0, -0.78, 0], [0, 0, -0.81]]}, {"site": "F2", "mean": -1.05, "tensor": [[-0.8, 0, 0], [0, -0.98, 0.27], [0, 0.29, -1.38]]}, {"site": "F3", "mean": -1.11, "tensor": [[-1.13, -0.43, -0.24], [-0.47, -1.25, -0.38], [-0.26, -0.41, -0.94]]}], "infrared_active_frequencies_cm-1": [-24, -16, 8, 87, 103, 104, 111, 125, 130, 131, 134, 152, 171, 179, 179, 189, 216, 217, 224, 226, 255, 259, 314, 321, 356, 357, 395, 396, 437, 447, 498, 507, 514, 554], "permittivity_that_each_adds": null, "other_optical_frequencies_cm-1": [54, 95, 99, 115, 117, 133, 147, 160, 167, 173, 180, 191, 214, 221, 233, 234, 284, 287, 299, 305, 388, 403, 409, 417, 437, 532, 560, 561, 582], "highest_polar_longitudinal_frequency_cm-1": 611}, "ground_state": {"method": "r²SCAN+U", "program": "dft", "energy_above_hull_meV_per_atom": 2, "magnetic_order": "ferrimagnetic"}, "notes_on_the_results": {"notes": ["The static permittivity is too unsure to count as a result. A polar vibration, at 24i cm⁻¹, is too near zero to tell whether the crystal would distort, since for such a vibration a real frequency under 27 cm⁻¹ can't be told from an imaginary one. From the electrons and the real vibrations alone, the static permittivity would be 9.03 along a, 6.76 along b and 8.46 along c, with a mean of 8.08. That leaves out a polar vibration that came out imaginary or at zero, so a real crystal's value may be far higher for a field along that vibration's dipole.", "The lowest optical vibration's kinetic energy is 94% Na, and the highest one's 100% F.", "By site, the lowest vibration's kinetic energy is 60% Na2 and 34% Na1.", "The structure's symmetry forbids piezoelectricity.", "For comparison, the crystal was relaxed again and calculated wholly in PBEsol, with a U of 3.5 eV on Fe and 6.2 eV on Ni. Its volume there is 1.1% larger. Its gap on the k-mesh is then 2.68 eV. That gives a mean electronic permittivity of 2.40 and no firm static one, with the lowest vibration at 23i cm⁻¹. That relaxation, and any run in PBEsol with phonons or Berry phases, count in this record's times, but not in its values."]}, "run_times": {"this_property": ["r²SCAN+U finite-difference Γ-point phonons with their ground state (22 atoms, 72 k-points, spin-polarised): 6.8 min on 16 vCPUs (Intel Xeon).", "r²SCAN+U single point with Berry-phase polarisation, 3 runs (22 atoms, 4×4×4 k-mesh, spin-polarised): 30 to 42 s each on 4 vCPUs (Intel Xeon), summing to 1.9 min.", "r²SCAN+U single point with Berry-phase polarisation, 19 runs (22 atoms, 4×4×4 k-mesh, spin-polarised): 13 to 38 s each on 16 vCPUs, summing to 7.7 min.", "HSE06 single point (22 atoms, 16 k-points, spin-polarised): 26 s on 16 vCPUs (Intel Xeon).", "HSE06 DFPT permittivity and Born charges with their ground state (22 atoms, 16 k-points, further k-points of its own for the field's response, spin-polarised): 4.3 min on 32 vCPUs (Intel Xeon).", "PBEsol+U single point, 2 runs (22 atoms, spin-polarised): 20 s (45 k-points) and 33 s (5×5×5 k-mesh) on 4 vCPUs (AMD EPYC).", "PBEsol+U relaxation (22 atoms, 45 k-points, spin-polarised, 5 steps): 12 s on 16 vCPUs (AMD EPYC).", "PBEsol+U single point with band energies, 2 runs (22 atoms, 5×5×5 k-mesh, spin-polarised): 9 s (bands at 8 k-points) and 17 s (bands at 55 k-points) on 16 vCPUs (AMD EPYC).", "PBEsol+U DFPT Γ-point phonons, permittivity and Born charges with their ground state (22 atoms, 72 k-points, further k-points of its own for the field's response, spin-polarised): 2.9 min on 16 vCPUs (Intel Xeon).", "Together these used 7.4 vCPU-hours."]}}